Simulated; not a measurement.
{"formula": "Th2Ag", "space_group": "I4/mcm", "property": "surface energy and work function", "of": {"face": "(2 1 1)", "termination": "Ag, with Th at 0.28 Å beneath it as cut"}, "method": {"name": "r²SCAN on a slab", "program": "dft", "known_error": "In our r²SCAN tests, work functions were 0.2 eV too low on average and up to 0.7 (37 faces of 16 crystals), and five elements' mean surface energies within 21% of measurement; compounds' are untested."}, "notes": ["The surface stress is rough: in our test on one face of a metal, it went from 0.8 to 1.9 N/m with the mesh and the thickness.", "The slab is bare and stoichiometric. A learned potential (PET-OMat) chose its cut and starting positions, from which r²SCAN relaxed it. A reconstruction may have been missed, and no other thickness was tried.", "The values leave out spin–orbit coupling."], "values": {"surface_energy_J_per_m2": 1.13, "work_function_eV": 3.46, "tensile_surface_stress_averaged_over_directions_N_per_m": 1.1, "outer_atoms_move_out_from_slab_middle_A": {"Ag": 0.0}}, "structure": {"cell": {"a": 7.612, "c": 5.803}, "sites": [["Th", "8h", 0.1546, 0.6546, 0], ["Ag", "4a", 0, 0, 0.25]], "relaxed_in": "r²SCAN", "starting_structure": "a measured one from the Crystallography Open Database", "slab": {"atoms": 30, "thickness_A": 14.7, "surface_cell": {"a": 6.11, "b": 9.57, "gamma": 78.0}}}, "ground_state": {"method": "r²SCAN", "program": "dft", "energy_above_hull_meV_per_atom": 16, "magnetic_order": "none"}, "notes_on_the_results": {"notes": ["The cut breaks 14.0 Th–Ag (3.23 Å), 12.2 Th–Th (3.33 to 3.74 Å) and 1.7 Ag–Ag (2.90 Å) bonds per nm², for the two new faces together."]}, "run_times": {"this_property": ["The learned potential PET-OMat, first guess at the structure, which DFT may not use (6 atoms): 6 s on 4 vCPUs (AMD EPYC).", "The learned potential PET-OMat, screening and relaxations of candidate slabs, 3 runs (at most 112 atoms): from 24 s (1 face) to 2.5 min (13 faces) on 16 vCPUs, summing to 3.4 min.", "r²SCAN relaxation in a fixed cell, 5 runs (cell with vacuum): from 41 s (18 atoms, 49 k-points, 5 steps) to 3.2 min (36 atoms, 24 k-points, 6 steps) on 16 vCPUs (AMD EPYC), summing to 7.4 min.", "r²SCAN single point, 7 runs: from 36 s (18 atoms, 100 k-points, cell with vacuum) to 3.5 min (36 atoms, 54 k-points, cell with vacuum) on 16 vCPUs (AMD EPYC), summing to 9.7 min.", "r²SCAN single point, 3 runs (6 atoms): from 65 s (1,215 k-points) to 98 s (1,242 k-points) on 4 vCPUs (AMD EPYC), summing to 3.8 min.", "Together these used 5.7 vCPU-hours.", "These runs were for 5 cuts of its faces together."]}}